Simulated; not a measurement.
{"formula": "Sc4Ru3Ag", "space_group": "R-3m", "property": "Bader charges", "method": {"name": "r²SCAN, with Bader's analysis of the density", "program": "our DFT code", "known_error": "In our tests on over 100 crystals, our DFT code's and VASP's mean charges of an element differed by 0.01 e in the median, and by about 0.3 e at most, in perchlorates, where our DFT code's match a calculation with all the electrons."}, "notes": ["A Bader charge is not an oxidation state: in a salt it's usually smaller, and in an alloy it also counts how the atoms share the space.", "Our own script averages the atoms' charges, and gives any maximum of the density on a bond between two like atoms of a non-metal or metalloid to those atoms.", "Electrons between the atoms, as in an electride, count as an atom's unless the density has a maximum there."], "values": {"mean_charges_e": {"Sc": 1.51, "Ru": -1.6, "Ag": -1.21}, "mean_basin_volumes_Å3": {"Sc": 10.4, "Ru": 23.9, "Ag": 22.7}}, "structure": {"cell": {"a": 4.594, "c": 22.298}, "sites": [["Sc", "6c", 0, 0, 0.1205], ["Sc", "6c", 0, 0, 0.3707], ["Ru", "3a", 0, 0, 0], ["Ru", "6c", 0, 0, 0.2489], ["Ag", "3b", 0, 0, 0.5]], "relaxed_in": "r²SCAN", "starting_structure": "a calculated one from the Alexandria database"}, "ground_state": {"method": "r²SCAN", "program": "our DFT code", "energy_above_hull_meV_per_atom": 17, "magnetic_order": "none"}, "run_times": {"this_property": ["Our DFT code, r²SCAN single point with Bader charges (8 atoms, 864 k-points): 24 s on 4 vCPUs (AMD EPYC)."]}}